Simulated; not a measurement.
{"formula": "Bi3In4S10", "space_group": "P-1", "property": "electric field gradients and quadrupole couplings", "method": {"name": "r²SCAN", "program": "dft", "known_error": "In our tests on 74 crystals, 83 quadrupole couplings of various elements lay typically 10% from the measured ones, and within 25% four times in five, though small ones can be far off."}, "notes": ["The gradients are for atoms at rest. Vzz is the tensor's principal value of largest size. A coupling is the size of eQVzz/h, for the isotope's tabulated quadrupole moment Q (Stone, IAEA, INDC(NDS)-0833, 2021, and for Bi arXiv:2503.19488). A site's number counts its element's sites in the structure's order. The gradients are calculated with harder PAW data than usual, which can change the gradients at elements other than Bi by about a tenth.", "Spin–orbit coupling is left out, which can move the gradients at and beside Bi and In. In our tests it moved some heavy elements' by next to nothing, and Bi's in Bi₂Se₃ by over half.", "The remaining notes are on the crystal's structure and ground state.", "Without spin–orbit coupling, the gap in r²SCAN of a compound of Pb, Bi or Po can be far wider than the real one, as it is in PbTe and Bi₂Te₃.", "With spin–orbit coupling a gap in r²SCAN is usually too narrow, so it needn't be nearer the real one than the gap without."], "caution": "Some of these results are doubtful; see the notes after them.", "structure": {"cell": {"a": 7.705, "b": 11.677, "c": 17.923, "alpha": 82.18, "beta": 89.96, "gamma": 89.96}, "sites": [["Bi", "2i", 0.0764, 0.247, 0.1163], ["Bi", "2i", 0.1242, 0.4443, 0.8117], ["Bi", "2i", 0.1271, 0.3099, 0.3659], ["Bi", "2i", 0.3276, 0.751, 0.8837], ["Bi", "2i", 0.3748, 0.5397, 0.1894], ["Bi", "2i", 0.3763, 0.6893, 0.6342], ["In", "2i", 0.1254, 0.0892, 0.7618], ["In", "2i", 0.125, 0.4026, 0.5798], ["In", "2i", 0.1248, 0.957, 0.4153], ["In", "2i", 0.1286, 0.8754, 0.0598], ["In", "2i", 0.3745, 0.0435, 0.5842], ["In", "2i", 0.375, 0.5993, 0.4199], ["In", "2i", 0.3759, 0.9161, 0.2372], ["In", "2i", 0.3786, 0.1277, 0.9457], ["S", "2i", 0.1198, 0.2622, 0.9715], ["S", "2i", 0.1198, 0.4789, 0.1022], ["S", "2i", 0.1225, 0.0453, 0.2725], ["S", "2i", 0.1244, 0.6678, 0.7405], ["S", "2i", 0.1252, 0.1859, 0.6188], ["S", "2i", 0.125, 0.6173, 0.5235], ["S", "2i", 0.1253, 0.8974, 0.5603], ["S", "2i", 0.1249, 0.9797, 0.9133], ["S", "2i", 0.1261, 0.7807, 0.1971], ["S", "2i", 0.1268, 0.543, 0.3305], ["S", "2i", 0.3686, 0.5193, 0.8976], ["S", "2i", 0.3702, 0.7327, 0.0278], ["S", "2i", 0.3723, 0.9556, 0.7275], ["S", "2i", 0.3753, 0.1028, 0.4391], ["S", "2i", 0.3747, 0.2196, 0.8069], ["S", "2i", 0.3753, 0.3836, 0.4767], ["S", "2i", 0.3765, 0.0178, 0.0863], ["S", "2i", 0.3756, 0.3215, 0.257], ["S", "2i", 0.3763, 0.4563, 0.67], ["S", "2i", 0.3756, 0.8163, 0.3804]], "relaxed_in": "r²SCAN", "starting_structure": "a calculated one from the Materials Project"}, "values": {"sites": {"Bi1": {"Vzz_1e21_V_per_m2": -93.4, "asymmetry": 0.37, "Vzz_axis": "at 85° to its shortest bond (to S)", "isotope": "209Bi", "quadrupole_coupling_size_MHz": 953, "highest_NQR_line_MHz": 157}, "Bi2": {"Vzz_1e21_V_per_m2": -23.1, "asymmetry": 0.92, "Vzz_axis": "at 49° to its shortest bond (to S)", "isotope": "209Bi", "quadrupole_coupling_size_MHz": 236, "highest_NQR_line_MHz": 36.4}, "Bi3": {"Vzz_1e21_V_per_m2": -15.3, "asymmetry": 0.5, "Vzz_axis": "at 25° to its shortest bond (to S)", "isotope": "209Bi", "quadrupole_coupling_size_MHz": 156, "highest_NQR_line_MHz": 25.5}, "Bi4": {"Vzz_1e21_V_per_m2": -90.7, "asymmetry": 0.46, "Vzz_axis": "at 85° to its shortest bond (to S)", "isotope": "209Bi", "quadrupole_coupling_size_MHz": 926, "highest_NQR_line_MHz": 152}, "Bi5": {"Vzz_1e21_V_per_m2": -20.5, "asymmetry": 0.67, "Vzz_axis": "at 41° to its shortest bond (to S)", "isotope": "209Bi", "quadrupole_coupling_size_MHz": 209, "highest_NQR_line_MHz": 33.6}, "Bi6": {"Vzz_1e21_V_per_m2": -15.2, "asymmetry": 0.5, "Vzz_axis": "at 25° to its shortest bond (to S)", "isotope": "209Bi", "quadrupole_coupling_size_MHz": 155, "highest_NQR_line_MHz": 25.2}, "In1": {"Vzz_1e21_V_per_m2": 10.8, "asymmetry": 0.32, "isotope": "115In", "quadrupole_coupling_size_MHz": 202, "highest_NQR_line_MHz": 33.4}, "In2": {"Vzz_1e21_V_per_m2": -9.96, "asymmetry": 0.14, "isotope": "115In", "quadrupole_coupling_size_MHz": 186, "highest_NQR_line_MHz": 30.9}, "In3": {"Vzz_1e21_V_per_m2": -5.06, "asymmetry": 0.4, "isotope": "115In", "quadrupole_coupling_size_MHz": 94.4, "highest_NQR_line_MHz": 15.5}, "In4": {"Vzz_1e21_V_per_m2": -2.4, "asymmetry": 0.44, "isotope": "115In", "quadrupole_coupling_size_MHz": 44.8, "highest_NQR_line_MHz": 7.35}, "In5": {"Vzz_1e21_V_per_m2": -4.52, "asymmetry": 0.43, "isotope": "115In", "quadrupole_coupling_size_MHz": 84.4, "highest_NQR_line_MHz": 13.9}, "In6": {"Vzz_1e21_V_per_m2": -8.69, "asymmetry": 0.16, "isotope": "115In", "quadrupole_coupling_size_MHz": 162, "highest_NQR_line_MHz": 27.0}, "In7": {"Vzz_1e21_V_per_m2": 9.78, "asymmetry": 0.45, "isotope": "115In", "quadrupole_coupling_size_MHz": 183, "highest_NQR_line_MHz": 29.9}, "In8": {"Vzz_1e21_V_per_m2": 3.47, "asymmetry": 0.09, "isotope": "115In", "quadrupole_coupling_size_MHz": 64.8, "highest_NQR_line_MHz": 10.8}, "S1": {"Vzz_1e21_V_per_m2": 6.81, "asymmetry": 0.7, "isotope": "33S", "quadrupole_coupling_size_MHz": 11.4, "highest_NQR_line_MHz": 6.17}, "S2": {"Vzz_1e21_V_per_m2": -8.04, "asymmetry": 0.34, "isotope": "33S", "quadrupole_coupling_size_MHz": 13.5, "highest_NQR_line_MHz": 6.87}, "S3": {"Vzz_1e21_V_per_m2": -3.19, "asymmetry": 0.35, "isotope": "33S", "quadrupole_coupling_size_MHz": 5.35, "highest_NQR_line_MHz": 2.73}, "S4": {"Vzz_1e21_V_per_m2": -4.85, "asymmetry": 0.87, "isotope": "33S", "quadrupole_coupling_size_MHz": 8.13, "highest_NQR_line_MHz": 4.55}, "S5": {"Vzz_1e21_V_per_m2": 6.05, "asymmetry": 0.0, "isotope": "33S", "quadrupole_coupling_size_MHz": 10.1, "highest_NQR_line_MHz": 5.07}, "S6": {"Vzz_1e21_V_per_m2": -1.53, "asymmetry": 0.6, "isotope": "33S", "quadrupole_coupling_size_MHz": 2.57, "highest_NQR_line_MHz": 1.36}, "S7": {"Vzz_1e21_V_per_m2": 1.47, "asymmetry": 0.95, "isotope": "33S", "quadrupole_coupling_size_MHz": 2.47, "highest_NQR_line_MHz": 1.41}, "S8": {"Vzz_1e21_V_per_m2": 0.88, "asymmetry": 0.75, "isotope": "33S", "quadrupole_coupling_size_MHz": 1.48, "highest_NQR_line_MHz": 0.809}, "S9": {"Vzz_1e21_V_per_m2": 2.51, "asymmetry": 0.31, "isotope": "33S", "quadrupole_coupling_size_MHz": 4.22, "highest_NQR_line_MHz": 2.14}, "S10": {"Vzz_1e21_V_per_m2": 3.24, "asymmetry": 0.48, "isotope": "33S", "quadrupole_coupling_size_MHz": 5.44, "highest_NQR_line_MHz": 2.82}, "S11": {"Vzz_1e21_V_per_m2": -7.92, "asymmetry": 0.29, "isotope": "33S", "quadrupole_coupling_size_MHz": 13.3, "highest_NQR_line_MHz": 6.74}, "S12": {"Vzz_1e21_V_per_m2": 7.03, "asymmetry": 0.7, "isotope": "33S", "quadrupole_coupling_size_MHz": 11.8, "highest_NQR_line_MHz": 6.37}, "S13": {"Vzz_1e21_V_per_m2": -3.21, "asymmetry": 0.48, "isotope": "33S", "quadrupole_coupling_size_MHz": 5.38, "highest_NQR_line_MHz": 2.79}, "S14": {"Vzz_1e21_V_per_m2": 1.38, "asymmetry": 0.94, "isotope": "33S", "quadrupole_coupling_size_MHz": 2.32, "highest_NQR_line_MHz": 1.32}, "S15": {"Vzz_1e21_V_per_m2": -1.96, "asymmetry": 0.92, "isotope": "33S", "quadrupole_coupling_size_MHz": 3.29, "highest_NQR_line_MHz": 1.86}, "S16": {"Vzz_1e21_V_per_m2": -1.89, "asymmetry": 0.57, "isotope": "33S", "quadrupole_coupling_size_MHz": 3.17, "highest_NQR_line_MHz": 1.67}, "S17": {"Vzz_1e21_V_per_m2": -3.09, "asymmetry": 0.69, "isotope": "33S", "quadrupole_coupling_size_MHz": 5.19, "highest_NQR_line_MHz": 2.79}, "S18": {"Vzz_1e21_V_per_m2": 5.21, "asymmetry": 0.76, "isotope": "33S", "quadrupole_coupling_size_MHz": 8.74, "highest_NQR_line_MHz": 4.77}, "S19": {"Vzz_1e21_V_per_m2": 3.22, "asymmetry": 0.46, "isotope": "33S", "quadrupole_coupling_size_MHz": 5.4, "highest_NQR_line_MHz": 2.79}, "S20": {"Vzz_1e21_V_per_m2": 5.85, "asymmetry": 0.08, "isotope": "33S", "quadrupole_coupling_size_MHz": 9.82, "highest_NQR_line_MHz": 4.92}}}, "ground_state": {"method": "r²SCAN", "program": "dft", "energy_above_hull_meV_per_atom": 9, "magnetic_order": "none"}, "notes_on_the_results": {"notes": ["By Löwdin's projections, Bi1's p orbital along the axis of Vzz holds 1.06 electrons, and the two across it 0.68 each on average; Bi2's p orbital along the axis of Vzz holds 0.76 electrons, and the two across it 0.70 each on average; Bi4's p orbital along the axis of Vzz holds 1.06 electrons, and the two across it 0.68 each on average. These counts move charge from anions to cations, so they compare only between sites with like neighbours, and to about 0.03 electron. In our tests such counts followed large changes of a gradient, but not always those of about 10%.", "Where the asymmetry is near 1, Vzz's sign and axis say little.", "The remaining notes are on the crystal's structure and ground state.", "The crystal's relaxation began in space group P1 with 68 atoms in the primitive cell, and ended within 0.03 Å of the higher symmetry of space group P-1.", "The ground state's band edges weren't searched for again with spin–orbit coupling, so its gap with that may be too wide."]}, "run_times": {"this_property": ["r²SCAN single point with electric field gradients (68 atoms, 30 k-points, 800 eV cutoff): 15 min on 16 vCPUs (AMD EPYC).", "r²SCAN single point (68 atoms, 30 k-points): 3.5 min on 16 vCPUs (AMD EPYC).", "Together these used 4.9 vCPU-hours."]}}